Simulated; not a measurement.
{"formula": "Hf2Hg", "space_group": "I4/mmm", "property": "relaxed structure and formation energy", "method": {"name": "r²SCAN", "program": "our DFT code", "known_error": "On alloys and other crystals with few anions or none in our tests, it missed measured formation enthalpies by 0.05 eV per atom and volumes by 1.5% on average. Its competing phases and elements may have used one too. Put on one zero, their energies agreed within 0.13 meV per atom in nine of ten, but about one magnetic run in fifty ended in another state."}, "notes": ["A learned potential took the relaxation's first steps, and DFT finished it. No distortion of lower symmetry was looked for, except any that an order of spins or orbitals brings, so the crystal may be unstable against one.", "The values with spin–orbit coupling rest on a further run, with no atom moved. All the others leave it out. In our tests on six compounds, our DFT code and VASP differed by 0.01 eV per atom on average in the coupling's effect on the formation energy.", "The hull is built from a list of measured and predicted phases of these elements, in the same method. Most of those were relaxed by a learned potential and then loosely by DFT, which in a few left the potential's cell as it was.", "In our tests the cohesive energies of 22 transition metals missed by 0.4 eV per atom on average, and a compound carries its elements' errors in proportion.", "The states at the Fermi level are averaged over about 0.1 eV.", "The formation energy is relative to hcp Hf and solid Hg.", "Our list of phases has no other structure of this formula, so none was compared."], "structure": {"cell": {"a": 3.343, "c": 11.549}, "sites": [["Hf", "4e", 0, 0, 0.3347], ["Hg", "2a", 0, 0, 0]], "relaxed_in": "r²SCAN", "before_relaxation": {"source": "a calculated one from the Materials Project", "space_group": "I4/mmm", "cell": {"a": 3.33, "c": 11.603}, "sites": [["Hf", "4e", 0, 0, 0.3343], ["Hg", "2a", 0, 0, 0]]}}, "values": {"formation_energy_eV_per_atom": -0.167, "energy_above_hull_meV_per_atom": 0, "cohesive_energy_eV_per_atom": 4.56, "band_gap_eV": 0.0, "states_at_fermi_level_per_eV_per_atom": 0.7, "unenhanced_sommerfeld_coefficient_mJ_per_K2_per_mol_of_atoms": 1.65, "density_g_per_cm3": 14.35, "volume_Å3_per_atom": 21.51, "magnetic_order": "none", "formation_energy_with_spin_orbit_eV_per_atom": -0.214, "band_gap_with_spin_orbit_eV": 0.0, "states_at_fermi_level_with_spin_orbit_per_eV_per_atom": 0.68, "dimensions_of_bonding": 3, "is_polar": false, "nearest_neighbours_Å": {"Hf–Hg": 3.04}, "neighbours": {"Hf": "4 Hg at 3.04 Å and 8 Hf (4 at 3.07 and 4 at 3.34 Å)", "Hg": "8 Hf at 3.04 Å and 4 Hg at 3.34 Å [cuboctahedron]"}, "lowest_mixture_of_other_formulas": [{"formula": "Hf5Hg3", "space_group": "P4/mmm", "share_of_atoms": 0.889, "formation_energy_eV_per_atom": -0.146, "structure_is_from": "Alexandria"}, {"formula": "Hf", "share_of_atoms": 0.111}], "energy_above_that_mixture_meV_per_atom": -37}, "notes_on_the_results": {"notes": ["The relaxed crystal is itself among the listed phases, one from the Materials Project, and the Materials Project or the COD lists a sample in its space group.", "No lower state came from starting with parallel spins."]}, "run_times": {"relaxation_and_ground_state": ["Our DFT code, r²SCAN single point, 4 runs (3 atoms): from 5 s (147 k-points, spin-polarised) to 7 s (512 k-points, spin-polarised, light settings) on 4 vCPUs (AMD EPYC), summing to 22 s.", "Our DFT code, r²SCAN relaxation (3 atoms, 576 k-points, 5 steps): 8 s on 4 vCPUs (AMD EPYC).", "Our DFT code, r²SCAN relaxation (3 atoms, 3,200 k-points, 5 steps): 14 s on 16 vCPUs (AMD EPYC).", "Our DFT code, r²SCAN single point with band energies (3 atoms, 800 k-points, bands at 283 k-points): 11 s on 4 vCPUs (AMD EPYC).", "Our DFT code, r²SCAN single point with density of states (3 atoms, 3,087 k-points): 21 s on 4 vCPUs (AMD EPYC).", "Our DFT code, r²SCAN+SOC single point with density of states (3 atoms, 3,087 k-points): 18 s on 16 vCPUs (AMD EPYC).", "Together these used 13 vCPU-minutes."]}}